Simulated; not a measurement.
{"fragment": "Zr(cyclo[CCHCHCHCH])(N(CH3)2)3", "formula": "ZrC11H22N3", "face": "D0₂₃-ZrAl₃(110)", "about": "Part of a network of reactions for the thermal atomic layer deposition of ZrAl3 on itself. The slab was cut from the crystal at rev-vdW-DF2's lattice (a = 4.007, c = 17.296 Å), and is 8.6 Å thick, with its lowest 57% of atoms held and Al outermost. In rev-vdW-DF2 it had the lowest surface energy of 26 endings of 5 low-index faces that aren't polar, each in its smallest cell, at chemical potentials midway between those of the film's equilibria with its two neighbouring solids. In rev-vdW-DF2's tests of this slab with Cl, CO and an adatom, a finer k-mesh than the energies' moved an energy of adsorption by up to 0.03 eV (1.9%), a wider cell (where the site was the same) by 0.01 eV (0.7%), and more held layers by 0.05 eV (3.6%), where the percentages are of those energies' mean size. The film is taken to be this form of the crystal, though it may grow in another, or be amorphous.", "method": "Plane-wave PAW DFT. rev-vdW-DF2 made the structures and vibrations, from starts that learned potentials proposed, and r²SCAN+rVV10, optB88-vdW and RPBE are single points on those structures. optB88-vdW is close kin to rev-vdW-DF2, so their agreement shows little, and RPBE has no dispersion, so it binds large fragments too weakly. A star marks what is adsorbed. Each fragment is alone in its cell on a clean face, where a film that grows is crowded and rough. Energies are electronic, with no zero-point energy unless they say so. The slab is Al110Zr30, with its lowest 80 atoms held, in a cell of 2.45 nm² by 27.5 Å, with a dipole correction. Its k-mesh is 2×2 shifted for structures and 2×2 shifted for energies, which are extrapolated from a Gaussian smearing of 0.2 eV. Each energy had a search for lower electronic states. rev-vdW-DF2's also tested for a magnet, and the other methods have spin only where it found one. Free molecules and solids were relaxed in rev-vdW-DF2 too, in cells and meshes of their own, and each method has one cutoff for them and the slab. Atoms count as bonded within 1.22 times the sum of their covalent radii plus 0.1 Å, and hollows of different stacking aren't told apart. Wavenumbers are with the slab held still, so by the reduced mass the stretch of a bond to one of its atoms is too low, by up to about half where that atom is much the lighter.", "search": "The learned potential PET-MAD relaxed 112 starts, which were made by docking it at random sites. It then tried 96 changes to the lowest. Another learned potential relaxed 144 more starts. DFT relaxed 4 of the proposed structures.", "known_errors": ["Against 9 binding energies of H, O and small molecules on Ru, Rh and Ir, derived from measurements, the mean absolute error was 0.33 eV (29% of the mean size) in rev-vdW-DF2, 0.49 (43%) in r²SCAN+rVV10, 0.33 (29%) in optB88-vdW and 0.29 (25%) in RPBE. In rev-vdW-DF2, all of them were too strong. RPBE's error is mostly that of NH₃ and two alkanes, which it binds too weakly or not at all. In rev-vdW-DF2, 7 differences between them of over 0.2 eV (0.61 on average) were 25% off, and 100% had the right sign. So rev-vdW-DF2 missed our pass mark (0.2 eV and 25%, with differences under 50% off and 85% right in sign). Trends between faces are barely tested. No measured case had a halogen, a precursor or a large ligand, or was on Mo or a compound.", "In all 26 whole reactions that were checked against tabulated enthalpies (of metal halides, carbonyls and RuO₄), all four methods put the way from the gaseous precursor to the film too far uphill, by a mean 1.6 to 1.9 eV a molecule (47% to 57% of the mean size). Their spread doesn't show this error, and how it's shared among the steps is unknown.", "A random 75 early fragments were searched again, about three times as hard and from another seed. In rev-vdW-DF2 that found a state over 0.1 eV lower (3% of a mean formation energy) in 6 of them, by at most 0.8 eV. The larger ones among them had had about 50 to 65 starts on PET-MAD, where later ones have 112."], "first_starts_that_became_something_else_on_PET-MAD": {"Zr(cyclo[CCHCHCHCH])(N(CH3)2)2* + N(CH3)2*": 3, "Zr(cyclo[C(N(CH3)2)CHCHCHCH])(N(CH3)2)2*": 3, "Zr(cyclo[CCH(N(CH3)2)CHCHCH])(N(CH3)2)2*": 1}, "formation_energy_eV": {"reaction": "Zr(solid) + 11 CH4(g) + 3 NH3(g) → Zr(cyclo[CCHCHCHCH])(N(CH3)2)3* + 15.5 H2(g)", "rev-vdW-DF2": 7.29, "r²SCAN+rVV10": 8.43, "optB88-vdW": 6.86, "RPBE": 11.69, "range": "4.83 eV, 56% of their mean size (1.57 eV without RPBE)", "signs": "agree"}, "in_rev-vdW-DF2": {"bonded": "Zr to 3 Al and 1 Zr; N to 1 Al (×2); C to 1 Al (×2)", "bonds_to_the_slab_Å": {"Zr1–Al(s)": [2.92, 3.2, 3.29], "Zr1–Zr(s)": [3.55], "N6–Al(s)": [2.02], "N15–Al(s)": [2.03], "C29–Al(s)": [2.1], "C36–Al(s)": [2.2]}, "own_bonds_Å": {"Zr1–N6": 2.31, "C2–N6": 1.48, "N6–C7": 1.48, "Zr1–N15": 2.28, "C11–N15": 1.48, "N15–C16": 1.47, "Zr1–N24": 2.06, "C20–N24": 1.45, "Zr1–C25": 2.89, "N24–C25": 1.45, "Zr1–C29": 2.3, "C29–C30": 1.44, "C30–C32": 1.4, "C32–C34": 1.41, "C29–C36": 1.48, "C34–C36": 1.43}, "bader_charge_e": -1.46, "bader_charges_e": {"Zr1": 2.0, "C2": 0.28, "N6": -1.36, "C7": 0.28, "C11": 0.29, "N15": -1.35, "C16": 0.28, "C20": 0.35, "N24": -1.12, "C25": 0.32, "C29": -0.85, "C30": -0.08, "C32": -0.05, "C34": -0.1, "C36": -0.43}, "work_function_eV": {"clean": 4.21, "with_it": 3.62}, "d_band_centre_of_the_bonded_atoms_when_clean_eV": 1.24, "largest_move_of_a_slab_atom_Å": 0.25, "poses_and_their_eV_above_it_on_the_structures_mesh": [["Zr to 3 Al and 1 Zr; N to 1 Al (×2); C to 1 Al (×2)", 0.0], ["Zr to 3 Al and 1 Zr; N to 1 Al (×2); C to 2 Al", 0.06], ["Zr to 3 Al and 1 Zr; N to 1 Al (×2); C to 1 Al", 0.07]], "structure_Å": "Zr1 0.00 0.00 2.00; C2 -1.82 -2.69 2.46; H3 -2.05 -3.72 2.15; H4 -1.82 -2.66 3.57; H5 -2.64 -2.05 2.10; N6 -0.52 -2.25 1.92; C7 0.54 -3.01 2.63; H8 0.52 -2.79 3.71; H9 1.53 -2.75 2.23; H10 0.40 -4.10 2.48; C11 -0.53 2.96 3.05; H12 -0.60 2.59 4.09; H13 0.52 3.13 2.81; H14 -1.06 3.92 2.98; N15 -1.13 1.98 2.11; C16 -2.55 1.83 2.45; H17 -2.68 1.51 3.50; H18 -3.05 1.10 1.79; H19 -3.09 2.80 2.34; C20 1.39 0.11 4.99; H21 1.50 -0.79 5.63; H22 1.20 0.97 5.67; H23 2.34 0.28 4.47; N24 0.31 -0.06 4.03; C25 -0.95 -0.31 4.71; H26 -1.78 -0.43 3.99; H27 -0.92 -1.24 5.32; H28 -1.23 0.52 5.39; C29 2.22 0.61 1.91; C30 2.85 1.81 2.39; H31 2.41 2.80 2.35; C32 4.16 1.55 2.82; H33 4.87 2.29 3.18; C34 4.42 0.18 2.64; H35 5.34 -0.34 2.91; C36 3.28 -0.42 2.04; H37 3.09 -1.50 2.06; Zr(s) -0.55 0.13 -1.51; Al(s) -0.76 2.52 0.18; Al(s) 1.71 1.20 -0.03; Al(s) -0.49 -2.50 -0.08; Al(s) 4.24 -0.40 0.06"}, "run_times": ["a search for a fragment's poses with the learned potential PET-MAD (177 atoms): 2,584 s on 16 vCPUs (AMD EPYC).", "relaxations with a learned potential, and not DFT (177 atoms): 25 s on one shared H100.", "rev-vdW-DF2 relaxation of a slab, 5 runs (140 to 177 atoms): 65 to 1,708 s each on 16 vCPUs (AMD EPYC, Intel Xeon).", "rev-vdW-DF2 single point on a slab, with a search for lower electronic states, 4 runs (140 to 177 atoms): 54 to 665 s each on 16 vCPUs (AMD EPYC, Intel Xeon).", "r²SCAN+rVV10 single point on a slab, with a search for lower electronic states, 2 runs (140 to 177 atoms): 210 to 318 s each on 16 vCPUs (AMD EPYC, Intel Xeon).", "optB88-vdW single point on a slab, with a search for lower electronic states, 2 runs (140 to 177 atoms): 60 to 87 s each on 16 vCPUs (AMD EPYC, Intel Xeon).", "RPBE single point on a slab, with a search for lower electronic states, 2 runs (140 to 177 atoms): 33 to 174 s each on 16 vCPUs (AMD EPYC, Intel Xeon).", "rev-vdW-DF2 force constants of an adsorbate by finite differences in the DFT code, 7 runs (177 atoms): 1,198 to 3,262 s each on 16 vCPUs (AMD EPYC, Intel Xeon)."]}